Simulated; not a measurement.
{"formula": "CaPt2O4", "space_group": "P4_2/mmc", "property": "band gap", "method": {"name": "HSE06, without phonons or spin–orbit coupling", "program": "dft", "known_error": "In our tests HSE06 left no gap in two magnets that are measured to have one of about 1 eV or more."}, "notes": ["The calculation keeps the crystal's symmetry, so it could miss a gap that needs orbitals or charges to order, or atoms to pair.", "Spin–orbit coupling, which is left out, can open a gap in a partly filled 4d or 5d shell.", "The remaining notes are on the crystal's structure and ground state.", "Without a U, r²SCAN can turn an insulating oxide or halide with moments into a metal.", "r²SCAN can give a metal moments that are too large, or that the real one lacks, and can choose the wrong order."], "caution": "The crystal's structure or ground state is in some doubt; see the notes after the results.", "values": {"band_gap_eV": 0.0, "sizes_of_the_largest_moments_within_atomic_spheres_μB": {"Pt": 0.14, "O": 0.11}}, "structure": {"cell": {"a": 5.708, "c": 5.669}, "sites": [["Ca", "2c", 0, 0.5, 0], ["Pt", "4j", 0.2414, 0, 0], ["O", "8n", 0.2426, 0.2426, 0.25]], "relaxed_in": "r²SCAN", "starting_structure": "a calculated one from the Materials Project"}, "ground_state": {"method": "r²SCAN", "program": "dft", "energy_above_hull_meV_per_atom": 119, "band_gap_eV": 0.0, "band_gap_with_spin_orbit_eV": 0.0, "magnetic_order": "ferromagnetic", "kind_of_order_is_decided_in_this_method": false}, "notes_on_the_results": {"notes": ["Neither spin has a gap at the Fermi level in HSE06.", "The remaining notes are on the crystal's structure and ground state.", "The magnetic order is undecided, since the lowest states are too close to rank with confidence.", "The moments vanish in a run with spin–orbit coupling, so the magnetic order that is given may exist only without it."]}, "run_times": {"this_property": ["HSE06 single point with band energies (14 atoms, 5×5×5 k-mesh, bands at 11 k-points, spin-polarised): 9.1 min on 16 vCPUs (AMD EPYC).", "PBEsol+U single point (14 atoms, 3×3×3 k-mesh, spin-polarised): 5 s on 4 vCPUs (AMD EPYC).", "HSE06 single point (14 atoms, 5×5×5 k-mesh, spin-polarised): 2.6 min on 16 vCPUs (AMD EPYC).", "Together these used 3.1 vCPU-hours."]}}